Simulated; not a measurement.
{"formula": "AgNbO(SeO3)2", "space_group": "Cmcm", "property": "effective masses", "method": {"name": "r²SCAN+rVV10 without spin–orbit coupling or phonons, as the bare bands' conductivity masses, averaged over each edge's carriers at 300 K", "program": "The DFT code and BoltzTraP2 26.3.1", "known_error": "We have no test on bands as narrow as its holes', whose masses depend strongly on the functional, and whose real carriers often hop as small polarons, while in our tests the electrons' masses of 12 semiconductors were 8% off HSE06's."}, "notes": ["The layers lie in the bc plane.", "A carrier's mass is the harmonic mean over directions.", "The distance to the next band is the least at one k-point, among the states within 0.1 eV of the edge.", "Values are capped at 50 mₑ. A heavier mass is only rough, and the interpolation's noise can make it far too light.", "Coordinates of k are in the reciprocal axes of the conventional cell.", "The remaining notes are on the crystal's structure and ground state.", "r²SCAN+rVV10 puts Cu's and Ag's filled d levels too high, so such a compound's gap is typically 0.8 to 1.5 eV too narrow, and can close."], "values": {"electron_mass_mₑ": 1.6, "electron_masses_by_direction_mₑ": {"along c": 0.64, "along b": 5.7, "along a": 7.8}, "electron_mass_within_layers_mₑ": 1.1, "electron_density_of_states_mass_mₑ": 3.9, "effective_density_of_conduction_states_at_300_K_per_cm3": 1.9e+20, "conduction_bottom_at": "zone-boundary point k = (0.5, 0.5, 0)", "distance_to_the_next_conduction_band_eV": 0.01, "hole_mass_mₑ": 6.0, "hole_masses_by_direction_mₑ": {"along b": 3.6, "along c": 4.7, "along a": "over 50"}, "hole_mass_within_layers_mₑ": 4.1, "hole_density_of_states_mass_mₑ": 8.9, "effective_density_of_valence_states_at_300_K_per_cm3": 6.7e+20, "valence_top_at": "zone-boundary point k = (0.5, 0.5, 0)", "distance_to_the_next_valence_band_eV": 0.0}, "structure": {"cell": {"a": 10.691, "b": 7.748, "c": 7.288}, "sites": [["Ag", "4a", 0, 0, 0], ["Nb", "4b", 0, 0.5, 0], ["Se", "8g", 0.2127, 0.2351, 0.25], ["O", "4c", 0, 0.5829, 0.25], ["O", "8g", 0.1462, 0.0406, 0.25], ["O", "16h", 0.1318, 0.3287, 0.0665]], "relaxed_in": "r²SCAN+rVV10", "starting_structure": "a measured one from the Crystallography Open Database"}, "ground_state": {"method": "r²SCAN+rVV10", "program": "dft", "energy_above_hull_meV_per_atom": 0, "magnetic_order": "none"}, "notes_on_the_results": {"notes": ["Holes, whose edge lies at the zone-boundary point k = (0.5, 0.5, 0): 3.56 mₑ along b, 4.74 along c and 120 along a, with a harmonic mean of 5.99. Within the layers the mass runs from 3.56 mₑ along b to 4.74 along c, with a harmonic mean of 4.06. Their density-of-states mass, with all bands and valleys, is 8.92 mₑ. At the edge's own wavevector, the next band lies 0.13 eV lower. Among the states within 0.1 eV of the edge, that vertical distance falls to zero."]}, "run_times": {"this_property": ["r²SCAN+rVV10 single point with band energies, 5 runs (22 atoms, 36 k-points): from 9 s (bands at 42 k-points) to 28 s (bands at 320 k-points) on 16 vCPUs (AMD EPYC), summing to 1.8 min.", "BoltzTraP2, band interpolation and Boltzmann transport (22 atoms, 5 bands, 492 irreducible k-points): 5 s on 4 vCPUs (AMD EPYC).", "Together these used 28 vCPU-minutes."]}}